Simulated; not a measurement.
{"formula": "La2Ni2GeSi", "space_group": "P-6m2", "property": "electric field gradients and quadrupole couplings", "method": {"name": "r²SCAN", "program": "our DFT code", "known_error": "In our tests on 74 crystals, 83 quadrupole couplings of various elements lay typically 10% from the measured ones, and within 25% four times in five, though small ones can be far off."}, "notes": ["The gradients are for atoms at rest. Vzz is the tensor's principal value of largest size. A coupling is the size of eQVzz/h, for the isotope's tabulated quadrupole moment Q (Stone, IAEA, INDC(NDS)-0833, 2021). A site's number counts its element's sites in the structure's order."], "caution": "Some of these results are doubtful; see the notes after them.", "values": {"sites": {"La": {"Vzz_1e21_V_per_m2": -11.2, "asymmetry": 0.0, "Vzz_axis": "along c", "isotope": "139La", "quadrupole_coupling_size_MHz": 55.7, "highest_NQR_line_MHz": 11.9}, "Ni1": {"Vzz_1e21_V_per_m2": 3.13, "asymmetry": 0.0, "isotope": "61Ni", "quadrupole_coupling_size_MHz": 12.3, "highest_NQR_line_MHz": 6.13}, "Ni2": {"Vzz_1e21_V_per_m2": 2.74, "asymmetry": 0.0, "isotope": "61Ni", "quadrupole_coupling_size_MHz": 10.7, "highest_NQR_line_MHz": 5.37}, "Ge": {"Vzz_1e21_V_per_m2": 1.26, "asymmetry": 0.0, "isotope": "73Ge", "quadrupole_coupling_size_MHz": 5.98, "highest_NQR_line_MHz": 0.997}, "Si": {"Vzz_1e21_V_per_m2": 0.25, "asymmetry": 0.0}}}, "structure": {"cell": {"a": 4.085, "c": 8.692}, "sites": [["La", "2g", 0, 0, 0.2475], ["Ni", "1c", "1/3", "2/3", 0], ["Ni", "1f", "2/3", "1/3", 0.5], ["Ge", "1d", "1/3", "2/3", 0.5], ["Si", "1e", "2/3", "1/3", 0]], "relaxed_in": "r²SCAN", "starting_structure": "a calculated one from the Open Quantum Materials Database"}, "ground_state": {"method": "r²SCAN", "program": "our DFT code", "energy_above_hull_meV_per_atom": 46, "magnetic_order": "none"}, "notes_on_the_results": {"notes": ["The gradient at Ni1 and Ni2 is less sure than the known error says. In our repeats of gradients over 0.3 × 10²¹ V/m² that passed our other checks, our DFT code's and VASP's sizes differed by over a quarter at 17 of 48 sites of Ni and 12 of 44 of Ir, against 4% of all others.", "At Ni1, Ni2, Ge and Si, a coarser mesh of k-points may change the gradient by up to a quarter, or by 0.04 × 10²¹ V/m² where it is small."]}, "run_times": {"this_property": ["Our DFT code, r²SCAN single point with electric field gradients (6 atoms, 4,000 k-points): 29 s on 16 vCPUs (AMD EPYC).", "Our DFT code, r²SCAN single point with electric field gradients (6 atoms, 2,048 k-points): 44 s on 4 vCPUs (AMD EPYC).", "Together these used 11 vCPU-minutes."]}}